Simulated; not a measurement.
{"formula": "BaMgNiF6", "space_group": "P-31c", "property": "infrared spectrum", "method": {"name": "r²SCAN+U (U = 2.4 eV on Ni), from the harmonic vibrations at Γ and the Born charges, with those charges from Berry phases, and with the electronic permittivity in HSE06", "program": "dft", "known_error": "In our tests of r²SCAN on 200 measured infrared and Raman lines of 41 crystals, half of the frequencies were within 1.6% and nine in ten within 7%, soft ones worst, but no intensity was compared with a measurement; none of those tests was on a magnet."}, "notes": ["In our tests HSE06's electronic permittivity was 5% below the measured one in MnO, and 7 to 25% below PBEsol+U's in four oxides.", "By symmetry, the optical modes are 3A1g + 8Eg, seen in Raman spectra alone; 5A2u + 9Eu, seen in infrared spectra alone; and 4A1u + 5A2g, seen in neither.", "Only a few kinds of bond are examined in naming a mode's motion, so it may also stretch others.", "The lines are at their harmonic, transverse frequencies. Stability away from Γ wasn't calculated. Intensities are areas, averaged over directions and for a mole of the formula as it's written. A relative one has the largest as 100, and is null where symmetry forbids the line. Brackets give the direction of the field that is absorbed. Only the main shares of the kinetic energy are given.", "The remaining notes are on the crystal's structure and ground state.", "In our tests on five chlorides and bromides, the gap in r²SCAN with a U was up to 1.5 eV too narrow. We have tested no fluoride, whose gap may be several eV too narrow.", "r²SCAN+U can choose the wrong magnetic order, or give one to a crystal that really has none."], "caution": "The crystal's structure or ground state is in some doubt; see the notes after the results.", "structure": {"cell": {"a": 5.296, "c": 11.162}, "sites": [["Ba", "2b", 0, 0, 0], ["Mg", "2c", "1/3", "2/3", 0.25], ["Ni", "2d", "2/3", "1/3", 0.25], ["F", "12i", 0.0032, 0.3791, 0.1502]], "relaxed_in": "r²SCAN+U (U = 2.4 eV on Ni)", "starting_structure": "a calculated one from the Alexandria database"}, "values": {"infrared_active_lines": 14, "strongest_line_cm-1": 382, "its_intensity_km_per_mol": 842, "total_intensity_km_per_mol": 2040, "highest_polar_longitudinal_frequency_cm-1": 533, "lines": [{"frequency_cm-1": 73, "symmetry": "Eg", "relative_intensity": null, "raman_active": true, "kinetic_energy": "F 60%, Ni 29%"}, {"frequency_cm-1": 78, "symmetry": "Eu (⊥ c)", "relative_intensity": 0, "raman_active": false, "kinetic_energy": "Ba 98%"}, {"frequency_cm-1": 80, "symmetry": "A2u (∥ c)", "relative_intensity": 8, "raman_active": false, "kinetic_energy": "F 62%, Ba 35%"}, {"frequency_cm-1": 94, "symmetry": "A2g", "relative_intensity": null, "raman_active": false, "kinetic_energy": "F 67%, Ni 26%"}, {"frequency_cm-1": 100, "symmetry": "Eu (⊥ c)", "relative_intensity": 17, "raman_active": false, "kinetic_energy": "Ba 54%, F 33%"}, {"frequency_cm-1": 118, "symmetry": "Eu (⊥ c)", "relative_intensity": 0, "raman_active": false, "kinetic_energy": "F 98%"}, {"frequency_cm-1": 130, "symmetry": "Eg", "relative_intensity": null, "raman_active": true, "kinetic_energy": "F 99%"}, {"frequency_cm-1": 133, "symmetry": "A1u", "relative_intensity": null, "raman_active": false, "kinetic_energy": "Ba 91%"}, {"frequency_cm-1": 180, "symmetry": "A1u", "relative_intensity": null, "raman_active": false, "kinetic_energy": "F 95%"}, {"frequency_cm-1": 186, "symmetry": "A2g", "relative_intensity": null, "raman_active": false, "kinetic_energy": "Ni 50%, F 39%"}, {"frequency_cm-1": 190, "symmetry": "A2u (∥ c)", "relative_intensity": 0, "raman_active": false, "kinetic_energy": "Ni 51%, F 30%"}, {"frequency_cm-1": 195, "symmetry": "A1g", "relative_intensity": null, "raman_active": true, "kinetic_energy": "F 100%"}, {"frequency_cm-1": 200, "symmetry": "Eu (⊥ c)", "relative_intensity": 4, "raman_active": false, "kinetic_energy": "F 78%, Ni 16%"}, {"frequency_cm-1": 207, "symmetry": "Eg", "relative_intensity": null, "raman_active": true, "kinetic_energy": "F 81%, Ni 16%"}, {"frequency_cm-1": 231, "symmetry": "A2g", "relative_intensity": null, "raman_active": false, "kinetic_energy": "F 69%, Mg 31%"}, {"frequency_cm-1": 234, "symmetry": "A2u (∥ c)", "relative_intensity": 8, "raman_active": false, "kinetic_energy": "F 60%, Mg 22%, Ba 18%"}, {"frequency_cm-1": 287, "symmetry": "Eu (⊥ c)", "relative_intensity": 2, "raman_active": false, "kinetic_energy": "F 86%"}, {"frequency_cm-1": 291, "symmetry": "Eg", "relative_intensity": null, "raman_active": true, "kinetic_energy": "F 87%"}, {"frequency_cm-1": 309, "symmetry": "Eu (⊥ c)", "relative_intensity": 6, "raman_active": false, "kinetic_energy": "F 52%, Ni 31%, Mg 16%"}, {"frequency_cm-1": 310, "symmetry": "Eg", "relative_intensity": null, "raman_active": true, "kinetic_energy": "F 51%, Ni 31%, Mg 18%"}, {"frequency_cm-1": 323, "symmetry": "Eu (⊥ c)", "relative_intensity": 11, "raman_active": false, "kinetic_energy": "F 97%"}, {"frequency_cm-1": 331, "symmetry": "Eg", "relative_intensity": null, "raman_active": true, "kinetic_energy": "F 100%"}, {"frequency_cm-1": 382, "symmetry": "Eu (⊥ c)", "relative_intensity": 100, "raman_active": false, "kinetic_energy": "F 66%, Mg 20%", "motion": "stretches Ni–F"}, {"frequency_cm-1": 385, "symmetry": "A2u (∥ c)", "relative_intensity": 11, "raman_active": false, "kinetic_energy": "F 79%, Ni 21%", "motion": "stretches Ni–F"}, {"frequency_cm-1": 385, "symmetry": "Eg", "relative_intensity": null, "raman_active": true, "kinetic_energy": "F 65%, Mg 22%", "motion": "stretches Ni–F"}, {"frequency_cm-1": 391, "symmetry": "A2g", "relative_intensity": null, "raman_active": false, "kinetic_energy": "F 76%", "motion": "stretches Ni–F and Mg–F"}, {"frequency_cm-1": 407, "symmetry": "A1g", "relative_intensity": null, "raman_active": true, "kinetic_energy": "F 100%"}, {"frequency_cm-1": 409, "symmetry": "A1u", "relative_intensity": null, "raman_active": false, "kinetic_energy": "F 99%"}, {"frequency_cm-1": 431, "symmetry": "A2u (∥ c)", "relative_intensity": 51, "raman_active": false, "kinetic_energy": "Mg 57%, F 36%", "motion": "stretches Mg–F"}, {"frequency_cm-1": 441, "symmetry": "Eu (⊥ c)", "relative_intensity": 24, "raman_active": false, "kinetic_energy": "F 55%, Mg 43%", "motion": "stretches Mg–F"}, {"frequency_cm-1": 447, "symmetry": "Eg", "relative_intensity": null, "raman_active": true, "kinetic_energy": "F 58%, Mg 40%", "motion": "stretches Mg–F"}, {"frequency_cm-1": 457, "symmetry": "A1g", "relative_intensity": null, "raman_active": true, "kinetic_energy": "F 100%", "motion": "stretches Ni–F"}, {"frequency_cm-1": 461, "symmetry": "A1u", "relative_intensity": null, "raman_active": false, "kinetic_energy": "F 97%", "motion": "stretches Ni–F"}, {"frequency_cm-1": 528, "symmetry": "A2g", "relative_intensity": null, "raman_active": false, "kinetic_energy": "F 49%, Mg 38%", "motion": "stretches Mg–F"}]}, "ground_state": {"method": "r²SCAN+U", "program": "dft", "energy_above_hull_meV_per_atom": 28, "magnetic_order": "ferromagnetic", "kind_of_order_is_decided_in_this_method": false}, "notes_on_the_results": {"notes": ["The Born charges, as means over directions and each element's atoms, are 2.61 for Ba, 1.99 for Mg, 2.01 for Ni and −1.10 for F. A line's dipole needn't follow from the mean Born charges, since their principal values run from −1.50 to −0.72 for F.", "The remaining notes are on the crystal's structure and ground state.", "The magnetic order is undecided, since the lowest states are too close to rank with confidence."]}, "run_times": {"this_property": ["r²SCAN+U finite-difference Γ-point phonons with their ground state (18 atoms, 48 k-points, spin-polarised): 1.7 min on 16 vCPUs (AMD EPYC).", "r²SCAN+U single point with Berry-phase polarisation (18 atoms, 50 k-points, spin-polarised): 17 s on 4 vCPUs (AMD EPYC).", "r²SCAN+U single point with Berry-phase polarisation, 9 runs (18 atoms, 50 k-points, spin-polarised): 15 to 19 s each on 16 vCPUs (AMD EPYC), summing to 2.6 min.", "HSE06 single point (18 atoms, 12 k-points, spin-polarised): 24 s on 16 vCPUs (AMD EPYC).", "HSE06 DFPT permittivity and Born charges with their ground state (18 atoms, 12 k-points, further k-points of its own for the field's response, spin-polarised): 3.3 min on 16 vCPUs (AMD EPYC).", "Together these used 2.2 vCPU-hours."]}}